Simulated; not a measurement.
{"formula": "Mg2MnNpO8", "space_group": "Cmmm", "property": "refractive index and optical absorption", "method": {"name": "r²SCAN by independent particles, moved to HSE06's gap, without excitons, local fields, phonons or spin–orbit coupling", "program": "dft", "known_error": "We have no test on magnets, and in our tests on 54 other crystals with direct gaps over 1.2 eV, it missed the refractive index measured below the gap by 3% on average."}, "notes": ["In a magnet one shift for all transitions is crude, and those within an ion's own shell, which colour many such crystals, are missing. If p, d or f levels of Np form a band edge, spin–orbit coupling mixes them, which can brighten a weak or forbidden transition, though not one that parity forbids, and can shrink the spread between polarisations. r²SCAN misplaces the f levels of Np, so the transitions from or to them are unreliable.", "HSE06 can hold up moments and open a false gap in a compound that is really a metal, as many with one d electron or a mixed valence are.", "The onsets share the error of HSE06's gap. In our tests on 44 magnetic insulators of 3d metals, HSE06 missed the measured gap, mostly an edge of absorption, by 0.7 eV on average, and was usually too wide.", "Coordinates of k are in the reciprocal axes of the conventional cell.", "The remaining notes are on the crystal's structure and ground state.", "r²SCAN can choose the wrong magnetic order, or give one to a crystal that really has none."], "caution": "Some of these results are doubtful; see the notes after them.", "values": {"refractive_index_at_long_wavelengths": 3.29, "electronic_permittivity": 10.8, "refractive_index_at_589_nm": 2.75, "refractive_index_at_589_nm_by_polarisation": {"along a": 2.58, "along b": 2.2, "along c": 3.35}, "birefringence_at_long_wavelengths": 1.508, "birefringence_at_589_nm": 1.151, "abbe_number": null, "onset_of_direct_absorption_at_1_per_μm_eV": 0.54, "onset_above_band_gap_eV": 0.01, "onset_of_direct_absorption_at_10_per_μm_eV": 0.67, "direct_absorption_at_589_nm_per_μm": 8.2, "efficiency_of_an_ideal_solar_cell_0.5_μm_thick_by_direct_absorption_percent": 16.3}, "structure": {"cell": {"a": 6.411, "b": 6.675, "c": 6.201}, "sites": [["Mg", "4k", 0, 0, 0.2343], ["Mn", "2b", 0.5, 0, 0], ["Np", "2c", 0.5, 0, 0.5], ["O", "4g", 0.2221, 0, 0], ["O", "4h", 0.2012, 0, 0.5], ["O", "8n", 0, 0.3123, 0.2354]], "relaxed_in": "r²SCAN", "starting_structure": "a calculated one from the Alexandria database"}, "ground_state": {"method": "r²SCAN", "program": "dft", "energy_above_hull_meV_per_atom": 146, "magnetic_order": "ferromagnetic"}, "notes_on_the_results": {"notes": ["Every transition is moved up by 0.04 eV, which makes the least direct gap 0.53 eV, as in HSE06. That is also its band gap.", "The transition across r²SCAN's least direct gap, at the zone-boundary point k = (0, 0, 0.5), is weak: its Kane energy 2|p|²/m is 0.15 eV, as a mean over polarisations (0.44 along a, 0.00 along b and 0.00 along c). No transition at that point up to 3.0 eV higher has a mean Kane energy of 1 eV.", "Some polarisation reaches 1 per μm at 0.53 eV, and at 0.71 eV all of them do, a spread of 0.18 eV. By axis, it is first reached at 0.53 eV along a, 0.71 eV along b and 0.62 eV along c.", "Up to 8 eV, the mean ε₂, smoothed by 0.1 eV, has peaks of 11 at 0.8 eV, 4.4 at 2.6 eV, 6.5 at 4.4 eV and 5.5 at 6.1 eV.", "Light of 589 nm lies above the direct gap, so the index there is the real part of a complex one, which we haven't tested and which can change fast with the wavelength. The mean index rises by 0.1309 from 656 to 486 nm, for an Abbe number of 13.4, which doesn't count, since the crystal absorbs at or near those wavelengths.", "Sunlight (AM1.5G) offers 65.6 mA/cm² above the band gap of 0.53 eV, of which a film 500 nm thick on a mirror, with no reflection at its front, absorbs 65.0. With only the radiative loss of a perfect absorber with that gap, a film's efficiency would be 16.3%.", "Where absorption is strong near so narrow a direct gap, a small error in that gap changes the index greatly, even at long wavelengths. So the index, the permittivity and any birefringence may be far off.", "The remaining notes are on the crystal's structure and ground state.", "Without a U, the gap in r²SCAN of a compound with moments on an open d shell can be several times too narrow."]}, "run_times": {"this_property": ["HSE06 single point with band energies, 2 runs (12 atoms, 64 k-points, bands at 3 k-points, spin-polarised): 2.7 to 3.0 min each on 16 vCPUs (Intel Xeon).", "PBEsol+U single point, 7 runs (12 atoms, 32 k-points, spin-polarised): 12 to 22 s each on 4 vCPUs (Intel Xeon), summing to 2.0 min.", "PBEsol+U search for the lowest filling of the orbitals (12 atoms, 32 k-points, spin-polarised, light settings): 55 s on 4 vCPUs (Intel Xeon).", "r²SCAN single point with independent-particle optics, 2 runs (12 atoms, 288 k-points, spin-polarised): 86 s (1 k-point for the optics, 32 empty bands) and 9.1 min (49 empty bands, k·p interpolation between the k-points) on 4 vCPUs (Intel Xeon).", "Together these used 2.4 vCPU-hours."]}}